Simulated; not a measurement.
{"formula": "Sr2NiIrGe2", "space_group": "Ibam", "property": "one free layer's structure and bands, and the energy to peel it off the crystal", "method": {"name": "r²SCAN+rVV10", "program": "dft", "known_error": "In our tests its exfoliation energies lay within the wide scatter of measurements for three crystals and 35% under the one measurement for a fourth, and of gapless layers only graphene has been compared, whose work function it put 0.3 eV too low."}, "notes": ["The layer's values leave out spin–orbit coupling.", "The layer was relaxed with about 14 Å of vacuum between its images, keeping its symmetry, and wasn't tested for distortions or unstable vibrations. Its cell is converged to about 0.3% by its stress, with any steps made between relaxations in fixed cells.", "The space group and the ground state are the bulk crystal's, as are the sizes of the errors in the later notes, though their warnings about the method hold for the layer too."], "caution": "Some of these results are doubtful; see the notes after them.", "structure": {"free_layer": {"layer_group_in_its_standard_setting": "pmaa", "cell": {"a": 5.654, "b": 5.81, "gamma": 90.0}, "columns": ["element", "x", "y", "height_Å"], "atoms": [["Sr", 0.2521, 0.0, -2.614], ["Sr", 0.7479, 0.5, -2.614], ["Sr", 0.2521, 0.5, 2.614], ["Sr", 0.7479, 0.0, 2.614], ["Ni", 0.0, 0.25, 0.0], ["Ni", 0.0, 0.75, 0.0], ["Ir", 0.5, 0.25, 0.0], ["Ir", 0.5, 0.75, 0.0], ["Ge", 0.2386, 0.5, -1.334], ["Ge", 0.7614, 0.0, -1.334], ["Ge", 0.2386, 0.0, 1.334], ["Ge", 0.7614, 0.5, 1.334]], "relaxed_in": "r²SCAN+rVV10"}, "bulk_crystal": {"cell": {"a": 5.655, "b": 17.604, "c": 5.829}, "sites": [["Sr", "8j", 0.248, 0.3474, 0], ["Ni", "4a", 0, 0, 0.25], ["Ir", "4b", 0.5, 0, 0.25], ["Ge", "8j", 0.2387, 0.0743, 0]], "relaxed_in": "r²SCAN+rVV10", "starting_structure": "a calculated one from the Alexandria database"}}, "values": {"exfoliation_energy_meV_per_Å2": 55.3, "exfoliation_energy_meV_per_atom": 152, "layer_band_gap_eV": 0.0, "layer_states_at_fermi_level_per_eV_per_atom": 0.8, "layer_work_function_eV": 2.72, "layer_magnetic_order": "none", "layer_thickness_between_outermost_nuclei_Å": 5.23, "layer_strain_when_freed_percent": {"least": -0.3, "greatest": 0.0}, "layer_spacing_in_the_crystal_Å": 8.8, "shortest_contact_between_layers_Å": 4.45}, "ground_state": {"method": "r²SCAN+rVV10", "program": "dft", "energy_above_hull_meV_per_atom": 32, "magnetic_order": "none"}, "notes_on_the_results": {"notes": ["Those differ slightly, which adds to the error of any difference between the runs, and can by itself fail a check.", "The shortest contact between the crystal's layers is Sr–Sr, which may be partly a chemical bond, unlike those in the van der Waals crystals of our tests."]}, "run_times": {"this_property": ["r²SCAN+rVV10 single point, 5 runs (12 atoms, 800 k-points): 50 to 71 s each on 16 vCPUs (AMD EPYC), summing to 4.7 min.", "r²SCAN+rVV10 single point, 4 runs (12 atoms, 100 k-points, cell with vacuum): from 27 s to 10 min (spin-polarised) on 16 vCPUs (AMD EPYC), summing to 13 min.", "r²SCAN+rVV10 relaxation in a fixed cell, 4 runs (12 atoms, 100 k-points, cell with vacuum): from 64 s (3 steps) to 1.8 min (5 steps) on 16 vCPUs (AMD EPYC), summing to 5.8 min.", "r²SCAN+rVV10 single point with band energies (12 atoms, 100 k-points, bands at 98 k-points, cell with vacuum): 50 s on 16 vCPUs (AMD EPYC).", "Together these used 6.6 vCPU-hours."]}}